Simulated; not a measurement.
{"formula": "SrRhAgAs", "space_group": "P4/nmm", "property": "Bader charges", "method": {"name": "r²SCAN, with Bader's analysis of the density", "program": "our DFT code", "known_error": "In our tests on over 100 crystals, our DFT code's and VASP's mean charges of an element differed by 0.01 e in the median, and by about 0.3 e at most, in perchlorates, where our DFT code's match a calculation with all the electrons."}, "notes": ["A Bader charge is not an oxidation state: in a salt it's usually smaller, and in an alloy it also counts how the atoms share the space.", "Our own script averages the atoms' charges, and gives any maximum of the density on a bond between two like atoms of a non-metal or metalloid to those atoms.", "Electrons between the atoms, as in an electride, count as an atom's unless the density has a maximum there."], "structure": {"origin_choice": 2, "cell": {"a": 3.999, "c": 11.222}, "sites": [["Sr", "2c", 0.25, 0.25, 0.2565], ["Rh", "2a", 0.75, 0.25, 0], ["Ag", "2b", 0.75, 0.25, 0.5], ["As", "2c", 0.25, 0.25, 0.872]], "relaxed_in": "r²SCAN", "starting_structure": "a calculated one from the Alexandria database"}, "values": {"mean_charges_e": {"Sr": 1.36, "Rh": -0.3, "Ag": -0.47, "As": -0.59}, "mean_basin_volumes_Å3": {"Sr": 19.9, "Rh": 17.6, "Ag": 28.1, "As": 24.1}}, "ground_state": {"method": "r²SCAN", "program": "our DFT code", "energy_above_hull_meV_per_atom": 109, "magnetic_order": "none"}, "run_times": {"this_property": ["Our DFT code, r²SCAN single point with Bader charges (8 atoms, 486 k-points): 25 s on 4 vCPUs (AMD EPYC)."]}}